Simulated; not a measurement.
{"property": "binding of a point defect to a dislocation", "host": "ZnS", "host_structure": "zinc-blende", "dislocation": "30° Shockley partial", "burgers_vector": "1/6⟨112⟩, 2.20 Å long", "line": "⟨110⟩", "glide_plane": "{111}", "core": "Zn core", "form": "glide set, unreconstructed", "defect": "Mg in place of Zn", "series": ["Substitutes for Zn, and its vacancy, at the 30° Shockley partial (Zn core) in ZnS, by defect", "Mg in place of Zn at the dislocations of ZnS, by dislocation"], "definition": "The defect's energy in the perfect crystal less that at its best place found at the core, each over the same cell without it, so that a positive value means attraction. The defect is defined by the atoms added and removed, and may take any shape. The main value has the Fermi level at the middle of each method's own gap, and on each side the charge that HSE06 makes stable there, among those found. The cores' own bands keep their filling.", "cell": "A periodic cell of 576 atoms, 15.2 Å long along the line, has two straight dislocations of opposite sign, joined by a ribbon of intrinsic stacking fault. Each lies 18 Å from the nearest other, and the cell was strained to cancel its mean stress, except along the line. The two cores are chemically unlike, and can carry opposite charges, which shifts each one's electrostatic potential. One dislocation takes the defect.", "method": "Plane-wave PAW DFT in our DFT code, at 0 K, with no vibrations or spin–orbit coupling. Every run has a cutoff of 330 eV (the middle of its fade, and below the program's default for many elements) and Gaussian smearing of 0.01 eV. r²SCAN relaxed the structures, at its own lattice. The values in HSE06 and a dielectric-dependent r²SCAN hybrid (18.4% exact exchange, which is 1/ε∞ in r²SCAN) are single points on those. Each supercell's energy follows our DFT code's search for lower electronic states, magnetic ones included. The reference is a perfect supercell of 576 atoms with the same length along the line. Forces are under 0.02 eV/Å, at the k-point (¼, ¼, ¼). Charged cells have Kumagai and Oba's correction, with r²SCAN's static permittivity (a mean of 8.5), and the two cells are aligned by the potential at the atoms farthest from the cores. A charge counts only where our own test finds its carriers bound to the defect, and not spread through the cell or along a core. A carrier that only a hybrid's own relaxation would trap is missed.", "search": "At the core the learned potential PET-MAD made 56 relaxations, from unlike sites and from random leaps. At each charge of the main search another learned potential relaxed 34 starts. DFT relaxed 17 structures: the lowest of those and some sites picked for their strain or bonding, and at other charges its own lowest and some with a bond opened. The perfect crystal was searched likewise, with 3 in DFT.", "known_errors": "This kind of calculation missed its small check against measurements. In Si, r²SCAN binds neutral O 44% and neutral B 90% more strongly than measured, and neutral Au 53% more weakly, though measurements average over sites. A weaker check of sites, mostly against images of nitride alloys, passed with 9 of 10: in eight cases in GaN, AlN and diamond (four from one experiment) r²SCAN puts the solute on the observed side of the core, as its size alone would, and in GaN it picks the dislocation that gathers more Al, but not the one that gathers more Mg. Binding energies in other hosts, and the charge levels, are unchecked. In 15 repeats, a cell with 1.8 times the atoms changed r²SCAN's binding by 0.025 eV (3%) on average, and by up to 0.08 eV (20%) for a charged dopant in GaAs. In 5, a longer line changed it by 0.016 eV (1%) on average. In 29 random cases, two searches from different seeds, one twice as wide and neither with exchanges of atoms, gave main values within 0.05 eV in 25. For a vacancy and an interstitial in SiC they differed by 0.6 and 0.7 eV (19 and 66%). In 6 cases the energy at some charge differed by over 0.1 eV, so the other charges and the levels are less sure. On 67 bindings in 14 semiconductors, r²SCAN in VASP differed by 0.024 eV (2%) on average, and at most by 0.18 eV (43%), for Cu in InP. That leaves out five in which VASP ended in another spin state, and those in which it gave no value. In 58 tests of r²SCAN, PBEsol and RPBE on small cells, these settings gave forces within 0.5% of those at 600 eV with the default cores.", "charge": {"at_the_core": 0, "in_the_perfect_crystal": 0}, "binding_energy_eV": {"r²SCAN": 0.09, "HSE06": 0.08, "dielectric-dependent r²SCAN hybrid": 0.09}, "by_charge": {"+2": {"r²SCAN at the core": "changes the other dislocation's bonds, probably by passing carriers to it", "r²SCAN in the perfect crystal": "leaves holes in a band"}, "0": {"r²SCAN at the core": "4 S at 2.42–2.47 Å, 0.0 μB", "r²SCAN in the perfect crystal": "4 S at 2.42 Å, 0.0 μB", "binding_eV": {"r²SCAN": 0.09, "HSE06": 0.08}}, "−1": {"r²SCAN at the core": "4 S at 2.43–2.46 Å, 1.0 μB, but not stable while the clean core is neutral, so the core itself may hold these carriers", "r²SCAN in the perfect crystal": "not calculated"}, "−2": {"r²SCAN at the core": "4 S + 1 Zn at 2.43–2.96 Å, 0.0 μB, but not stable while the clean core is neutral, so the core itself may hold these carriers", "r²SCAN in the perfect crystal": "leaves electrons in a band"}}, "charge_levels": {"about": "Transitions between the charges that count, in eV above the perfect crystal's valence edge, so with no shallow, hydrogen-like ones. HSE06 has only the charges that r²SCAN makes stable in or near its gap, at the core or in the crystal. The core's are given only within the window in which the clean core stays neutral, as judged by the clean array's bands and by opening or forming a bond to trap two carriers, with like trials of one.", "r²SCAN": {"crystal's_gap": 2.71, "in_the_perfect_crystal": "none found", "window": [0.99, 1.88], "at_the_core": "none found", "binding_eV_with_the_Fermi_level_at_the_window's_ends": [0.09, 0.12]}, "HSE06": {"crystal's_gap": 3.38, "in_the_perfect_crystal": "none found", "window": [1.05, 2.42], "at_the_core": "none found", "binding_eV_with_the_Fermi_level_at_the_window's_ends": [0.08, 0.12]}}, "by_place": {"about": "r²SCAN's binding at each unlike place that it relaxed, with the charge 0 there and in the perfect crystal.", "columns": ["x from the core's middle (Å)", "y", "the clean site's volume (% over the crystal's)", "nearest atoms", "binding (eV)"], "rows": [[1.8, -3.3, 4.0, "4 S at 2.42–2.47 Å", 0.09], [-1.6, -3.2, 3.3, "4 S at 2.41–2.47 Å", 0.08], [3.1, -0.1, -0.9, "4 S at 2.38–2.49 Å", 0.06], [-9.3, -9.4, 0.0, "4 S at 2.42 Å", 0.0, "between the dislocations"], [2.3, 3.1, -2.2, "4 S at 2.39–2.42 Å", -0.04], [0.1, 0.1, 14.1, "3 S at 2.34 Å", -0.28]]}, "structures_in_r²SCAN": {"about": "Of the main states. Atoms are given in Å from the guest, with z along the line, and at the core y normal to {111}. The crystal's nearest neighbours are 2.33 Å apart. A Löwdin charge depends on its basis, and suits only a comparison of the two places.", "clean_core": {"period_ang": 3.81, "in_7.62_ang_of_line": {"rings_of_3_4_5_or_7_atoms": {}, "atoms_without_their_four_usual_neighbours": {"Zn bonded to 3 S": 2}}, "shortest_and_longest_bonds_ang": {"Zn–S": [2.24, 2.41]}, "least_and_greatest_bond_angle_deg": [95, 126]}, "at_the_core": {"ang_from_the_core's_middle": 3.7, "side": "away from the extra half-plane (stretched)", "clean_site's_Voronoi_volume_percent_over_the_crystal's": 4.0, "clean_site's_neighbours": {"S": 4}, "nearest_atoms": "4 S at 2.42–2.47 Å", "ang_off_its_site": 0.02, "host_atoms_that_moved_over_0.3_bonds": 0, "Lowdin_charge_e": 1.46, "moment_added_to_the_cell_muB": 0.0, "atoms": ["Mg 0.00 0.00 0.00", "S 1.17 -0.78 -1.97", "S 1.19 -0.77 1.97", "S -2.31 -0.70 -0.36", "S 0.21 2.44 0.29", "Zn -3.44 0.01 1.53", "Zn 1.11 -3.13 1.85", "Zn 0.03 -0.01 3.83", "Zn -2.26 -3.09 -0.25", "Zn 0.02 -0.02 -3.84", "Zn 3.40 -0.01 -1.83", "Zn 1.39 3.22 -1.62", "Zn 1.11 -3.14 -1.99", "Zn -1.73 3.43 0.79", "Zn 3.41 0.00 2.01", "Zn -3.45 0.01 -2.30", "Zn 1.39 3.22 2.22", "S -2.22 -0.67 3.47"]}, "in_the_perfect_crystal": {"nearest_atoms": "4 S at 2.42 Å", "ang_off_its_site": 0.0, "host_atoms_that_moved_over_0.3_bonds": 0, "Lowdin_charge_e": 1.45, "moment_added_to_the_cell_muB": 0.0, "relaxation_volume_from_the_cell's_pressure_ang3": 5.9, "atoms": ["Mg 0.00 0.00 0.00", "S 1.14 -0.81 -1.97", "S 1.14 -0.81 1.97", "S 0.00 2.42 0.00", "S -2.28 -0.81 0.00", "Zn 0.00 0.00 -3.83", "Zn 0.00 0.00 3.84", "Zn -3.33 0.00 -1.92", "Zn -2.22 -3.13 0.00", "Zn -1.11 3.14 -1.92", "Zn -3.33 0.00 1.92", "Zn -1.11 3.14 1.92", "Zn 2.22 3.14 0.00", "Zn 1.11 -3.13 -1.92", "Zn 1.11 -3.13 1.92", "Zn 3.33 0.00 -1.92", "Zn 3.33 0.00 1.92"]}}, "run_times": ["r²SCAN relaxation of the host alone in the dipole's cell, with a search for lower electronic states, in our DFT code (576 atoms): 43 s on one H100.", "a search of a defect's sites and shapes, with the learned potential PET-MAD, 2 runs (576 atoms): 217 to 261 s each on 16 vCPUs (AMD EPYC).", "r²SCAN relaxation of the defect in the dipole's cell, with a search for lower electronic states, in our DFT code, 17 runs (576 atoms): 39 to 369 s each on one H100.", "relaxations with a learned potential, and not DFT, 7 runs (576 atoms): 5 to 10 s each on one shared H100.", "r²SCAN relaxation of the host after the guest has left, in the dipole's cell, with a search for lower electronic states, in our DFT code, 3 runs (576 atoms): 49 to 63 s each on one H100.", "HSE06 single point of the defect in the dipole's cell, with a search for lower electronic states, in our DFT code, 2 runs (576 atoms): 96 to 97 s each on one H100.", "HSE06 single point of the host alone in the dipole's cell, with a search for lower electronic states, in our DFT code (576 atoms): 93 s on one H100.", "r²SCAN relaxation of carriers that the clean core traps, in the dipole's cell, with a search for lower electronic states, in our DFT code, 6 runs (576 atoms): 62 to 359 s each on one H100.", "HSE06 single point of carriers that the clean core traps, in the dipole's cell, with a search for lower electronic states, in our DFT code, 3 runs (576 atoms): 88 to 90 s each on one H100.", "dielectric-dependent r²SCAN hybrid single point of the defect in the dipole's cell, with a search for lower electronic states, in our DFT code (576 atoms): 130 s on one H100.", "dielectric-dependent r²SCAN hybrid single point of the host alone in the dipole's cell, with a search for lower electronic states, in our DFT code (576 atoms): 127 s on one H100.", "r²SCAN relaxation of the host alone in the perfect supercell, with a search for lower electronic states, in our DFT code (576 atoms): 36 s on one H100.", "r²SCAN relaxation of the defect in the perfect supercell, with a search for lower electronic states, in our DFT code, 3 runs (576 atoms): 46 to 49 s each on one H100.", "HSE06 single point of the defect in the perfect supercell, with a search for lower electronic states, in our DFT code (576 atoms): 96 s on one H100.", "HSE06 single point of the host alone in the perfect supercell, with a search for lower electronic states, in our DFT code (576 atoms): 92 s on one H100.", "dielectric-dependent r²SCAN hybrid single point of the defect in the perfect supercell, with a search for lower electronic states, in our DFT code (576 atoms): 126 s on one H100.", "dielectric-dependent r²SCAN hybrid single point of the host alone in the perfect supercell, with a search for lower electronic states, in our DFT code (576 atoms): 130 s on one H100."]}